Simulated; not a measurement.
{"formula": "LiTl(BF4)2", "space_group": "R-3", "property": "band gap", "method": {"name": "HSE06, without phonons or spin–orbit coupling, but for the values that name the coupling", "program": "dft", "known_error": "In our tests on ten halides of Tl or Pb, HSE06 without spin–orbit coupling missed the measured gap by 0.3 eV on average, either way."}, "notes": ["HSE06's band edges were sought on its k-mesh, at points where the ground state's bands lie at or near their edges, and where its own levels pointed to a narrower gap. So a place that symmetry doesn't fix is usually taken from those bands, and is only rough.", "The change that spin–orbit coupling makes to the gap is from HSE06 made self-consistent with it.", "In our tests on five halides of Tl or Pb, HSE06's gap with the coupling was 0.4 to 1.0 eV narrower than the measured one.", "Coordinates of k are in the reciprocal axes of the conventional cell."], "values": {"band_gap_eV": 7.18, "gap_type": "indirect", "valence_top_at": "near k = (0.62, −0.31, 0.5)", "conduction_bottom_at": "zone-boundary point k = (0, 0, 1.5)", "least_direct_gap_eV": 7.63, "least_direct_gap_at": "zone-boundary point k = (0, 0.5, 1)", "band_gap_with_spin_orbit_eV": 6.85, "least_direct_gap_with_spin_orbit_eV": 7.08}, "structure": {"cell": {"a": 4.869, "c": 22.312}, "sites": [["Li", "3a", 0, 0, 0], ["Tl", "3b", 0, 0, 0.5], ["B", "6c", 0, 0, 0.2612], ["F", "6c", 0, 0, 0.1975], ["F", "18f", 0.0417, 0.4178, 0.3861]], "relaxed_in": "r²SCAN", "starting_structure": "a calculated one from the Alexandria database"}, "ground_state": {"method": "r²SCAN", "program": "dft", "energy_above_hull_meV_per_atom": 0, "band_gap_eV": 6.43, "band_gap_with_spin_orbit_eV": 6.06, "magnetic_order": "none"}, "run_times": {"this_property": ["HSE06 single point with band energies, 2 runs (12 atoms, 32 k-points): 13 s (bands at 1 k-point) and 16 s (bands at 2 k-points) on 16 vCPUs (Intel Xeon).", "HSE06+SOC single point with band energies (12 atoms, 32 k-points, bands at 2 k-points): 2.0 min on 16 vCPUs (Intel Xeon).", "Together these used 39 vCPU-minutes."]}}